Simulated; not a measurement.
{"formula": "YZrRu", "space_group": "P-62m", "property": "electric field gradients and quadrupole couplings", "method": {"name": "r²SCAN", "program": "dft", "known_error": "In our tests on 74 crystals, 83 quadrupole couplings of various elements lay typically 10% from the measured ones, and within 25% four times in five, though small ones can be far off."}, "notes": ["The gradients are for atoms at rest. Vzz is the tensor's principal value of largest size. A coupling is the size of eQVzz/h, for the isotope's tabulated quadrupole moment Q (Stone, IAEA, INDC(NDS)-0833, 2021). A site's number counts its element's sites in the structure's order."], "caution": "Some of these results are doubtful; see the notes after them.", "values": {"sites": {"Y": {"Vzz_1e21_V_per_m2": 3.0, "asymmetry": 0.72}, "Zr": {"Vzz_1e21_V_per_m2": 2.92, "asymmetry": 0.3, "isotope": "91Zr", "quadrupole_coupling_size_MHz": 12.4, "highest_NQR_line_MHz": 3.66}, "Ru1": {"Vzz_1e21_V_per_m2": -6.36, "asymmetry": 0.0, "Vzz_axis": "along c", "isotope": "101Ru", "quadrupole_coupling_size_MHz": 70.7, "highest_NQR_line_MHz": 21.2}, "Ru2": {"Vzz_1e21_V_per_m2": -8.62, "asymmetry": 0.0, "Vzz_axis": "along c", "isotope": "101Ru", "quadrupole_coupling_size_MHz": 95.9, "highest_NQR_line_MHz": 28.8}}}, "structure": {"cell": {"a": 7.017, "c": 4.624}, "sites": [["Y", "3f", 0.4164, 0, 0], ["Zr", "3g", 0.7434, 0, 0.5], ["Ru", "1a", 0, 0, 0], ["Ru", "2d", "1/3", "2/3", 0.5]], "relaxed_in": "r²SCAN", "starting_structure": "a calculated one from the Alexandria database"}, "ground_state": {"method": "r²SCAN", "program": "dft", "energy_above_hull_meV_per_atom": 142, "magnetic_order": "none"}, "notes_on_the_results": {"notes": ["By Löwdin's projections, Ru1's d orbitals hold 7.49 electrons, and dxy + dx²−y² − (dxz + dyz)/2 − dz² is +0.12, with z along the axis of Vzz; Ru2's d orbitals hold 7.55 electrons, and dxy + dx²−y² − (dxz + dyz)/2 − dz² is 0.00, with z along the axis of Vzz. These counts move charge from anions to cations, so they compare only between sites with like neighbours, and to about 0.03 electron. A positive imbalance makes Vzz more positive, but uneven p orbitals, which aren't counted, often outweigh it.", "At Y and Zr, a coarser mesh of k-points may change the gradient by up to a quarter, or by 0.04 × 10²¹ V/m² where it is small."]}, "run_times": {"this_property": ["r²SCAN single point with electric field gradients (9 atoms, 2,592 k-points): 29 s on 16 vCPUs (Intel Xeon).", "r²SCAN single point with electric field gradients (9 atoms, 1,134 k-points): 79 s on 4 vCPUs (Intel Xeon).", "r²SCAN single point (9 atoms, 539 k-points): 53 s on 4 vCPUs (Intel Xeon).", "Together these used 17 vCPU-minutes."]}}